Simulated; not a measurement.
{"formula": "CsBiCo2Cl8", "space_group": "R-3", "property": "altermagnetism and spin splitting", "method": {"name": "r²SCAN+U+rVV10 (U = 2.3 eV on Co)", "program": "dft", "known_error": "Its classing of a given order agreed with a second analysis for all 137 antiferromagnets in our tests, so it is as sure as the calculated order and structure."}, "notes": ["These values belong to the calculated collinear order, which may well not be the real one, and another order would have others.", "The values leave out spin–orbit coupling.", "The remaining notes are on the crystal's structure and ground state.", "In our tests on five chlorides and bromides, the gap in r²SCAN with a U was up to 1.5 eV too narrow.", "With spin–orbit coupling a gap in r²SCAN+U+rVV10 is usually too narrow, so it needn't be nearer the real one than the gap without.", "r²SCAN+U+rVV10 can choose the wrong magnetic order, or give one to a crystal that really has none."], "caution": "The crystal's structure or ground state is in some doubt; see the notes after the results.", "structure": {"cell": {"a": 6.436, "c": 27.657}, "sites": [["Cs", "3a", 0, 0, 0], ["Bi", "3b", 0, 0, 0.5], ["Co", "6c", 0, 0, 0.2509], ["Cl", "6c", 0, 0, 0.3306], ["Cl", "18f", -0.0127, 0.3401, 0.4436]], "relaxed_in": "r²SCAN+U+rVV10 (U = 2.3 eV on Co)", "starting_structure": "a calculated one from the Alexandria database"}, "values": {"is_altermagnet": false, "largest_spin_moment_within_a_sphere_μB": 2.55}, "ground_state": {"method": "r²SCAN+U+rVV10", "program": "dft", "energy_above_hull_meV_per_atom": 55, "magnetic_order": "antiferromagnetic"}, "notes_on_the_results": {"notes": ["In the calculated order, spins are opposed in all of the Co–Co pairs at 5.88 Å and in all at 5.96 Å. The real crystal's pattern can be another.", "It isn't an altermagnet, since an inversion takes one spin's atoms to the other's, which makes the two spins' bands the same at every k-point. None of the orders that were searched is one.", "The remaining notes are on the crystal's structure and ground state.", "The crystal's relaxation moved far from the starting structure."]}}